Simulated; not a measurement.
{"material": "amorphous SiO₂/largely crystalline HfO₂ with an oxide layer of 50% Gd and 50% P", "family": "dipole layers between amorphous silica and largely crystalline hafnia", "design": {"dopant": "P", "codopant": "Gd", "share": 50}, "added_cations_1e14_per_cm2": {"Gd": 3.63, "P": 3.63}, "method": "Learned potentials made this structure. NEP89 quenched the two films, and PET-MAD relaxed them, and then, with every mass set to 25 u, melted the middle of the stack at 5000 K, held it at 3200 K for 4.5 ps, cooled it to 1400 K in 9 ps and then to 100 K, and relaxed it. r²SCAN in VASP at 420 eV (PAW, Γ point, dipole correction) then relaxed it for up to 12 steps, towards 0.12 eV/Å. Atoms tagged 0 stayed where the potentials put them, and those tagged 2 moved as one body. A threshold shift is the vacuum step of a blank, which is the same stack with a layer of HfO₂, less this stack's. The learned potential is poor for open 4f shells, so it melted Y in place of Gd, and only the DFT relaxation tells the two apart. There Gd is trivalent, with its 4f electrons held in the core, so their levels are left out of the gap. In trials with P alone, no chain of bonds joined the silica to the hafnia in 3 of 16 cells. The shift of such a cell is that of two separate faces with the oxide between them, and not of a bonded gate stack. Our DFT code has no PAW file of Eu, Gd or Yb with 4f in the core, so VASP calculated these cells. The undoped ones are our DFT code's.", "check_against_measurements": "This method missed its check: for six elements, differences between mean shifts were 0.32 V off, where 0.25 was allowed and predicting no change gives 0.44. That supports a large change's direction, and not its size. The other quantities are unchecked. Measured with Gd alone, in other stacks: about −0.35 V from a cap of unknown dose, though +0.11 V without the gate's silicon overlayer (Caraveo-Frescas et al., Applied Physics Letters, 2012). No measured shift was compared for P.", "limits": "There is no silicon channel, gate metal or fixed charge, and the layer was put at the interface by hand. The potentials have no explicit long-range electrostatics. PET-MAD's energies favour large dipoles more than r²SCAN's do, so it probably exaggerates differences between layers. The slab's free faces can set its gap. The melt's height is fixed by an assumed volume for each oxide, which the added thickness mostly repeats.", "note": "This is one small glass. Its step scatters from glass to glass by 0.6 to 1.2 V, depending on the layer, so only the mean of many is a prediction. A state's shares are of its weight inside VASP's PAW spheres, and another division would give other shares.", "zero_of_the_shifts": "The blank only adds HfO₂ to HfO₂, which should shift nothing, yet its vacuum step lies 0.26 ± 0.05 V from that of the stack with no layer, for an unknown cause. So the zero of these shifts is unsure by about that much, and those from the blank were mostly more negative than the measured ones.", "threshold_shift_of_all_cells_V": {"mean": -0.364, "standard_error": 0.089, "cells": 127, "mean_from_the_stack_with_no_layer": -0.092}, "r2SCAN": {"vacuum_step_hafnia_less_silica_eV": -2.03, "slab_gap_eV": 3.801, "highest_filled_state_shares": {"O": 0.96, "Si": 0.01, "Hf": 0.01, "P": 0.0, "Gd": 0.02}, "lowest_empty_state_shares": {"O": 0.15, "Si": 0.0, "Hf": 0.85, "P": 0.0, "Gd": 0.0}, "threshold_shift_V": 0.031, "largest_force_left_eV_per_angstrom": 0.35, "dopants": {"Gd": {"effective_coordination_number": 5.27, "oxygen_bond_angstrom": 2.326, "share_of_its_oxygens_on_Si": 0.1, "share_of_its_oxygens_on_Hf": 0.4}, "P": {"effective_coordination_number": 3.9, "oxygen_bond_angstrom": 1.54, "share_of_its_oxygens_on_Si": 0.06, "share_of_its_oxygens_on_Hf": 0.31}}, "Si_O_Si_bridges": 47, "oxygens_on_one_Si": 2, "O_O_bonds": 0}, "HSE06_on_that_structure": {"slab_gap_eV": 4.93}, "structure_from_the_learned_potentials": {"cell_angstrom": [10.5, 10.5, 30.0], "elements": "O O O O Si O O Si O O O Si O O Si O O Si O O O O O O O O O O Si O Si O Si O O Si O Si O O O O Si O Si O O Si O O Si Si Si O O Si O O O O O Si Si O Si Si O Si Si Si O O O O O O O O O O O Hf Hf O Hf Hf O O O O O O O O O O O O O Hf O Hf O Hf O O O Hf O O O O Hf O O O O O Hf O Hf O Hf Hf Hf Hf Hf Hf Hf Hf O O O Hf Hf O O Hf O O O Hf O Hf P O O O Gd O O Gd P Gd P O P O O O O O Gd O O O O O", "tags": "101111010100111100110011010010011000100010010101010101110000000101001001112111112221212111222121222222121211122211112212112111112122122222221112111111111111111111111111", "positions_angstrom": [[1.204, 1.77, 10.107], [8.316, 8.392, 5.515], [4.855, 3.938, 11.867], [1.333, 0.27, 12.327], [1.378, 1.752, 11.74], [8.6, 4.536, 12.28], [6.318, 6.711, 5.336], [4.386, 2.4, 11.641], [1.421, 1.264, 5.59], [6.424, 0.367, 10.254], [6.534, 1.057, 6.015], [5.37, 5.598, 6.028], [3.956, 9.737, 10.221], [4.292, 5.453, 9.882], [8.536, 8.825, 11.645], [0.087, 2.683, 12.177], [9.181, 1.003, 5.656], [1.27, 0.757, 8.887], [7.634, 10.017, 12.335], [8.048, 2.025, 11.655], [0.269, 9.429, 5.791], [5.67, 9.144, 5.823], [8.06, 7.339, 12.186], [3.119, 7.528, 8.993], [2.613, 5.385, 7.631], [6.72, 5.506, 10.813], [7.86, 4.992, 8.192], [8.038, 2.604, 7.373], [5.174, 5.395, 11.251], [3.978, 0.631, 5.791], [2.709, 4.539, 6.247], [9.188, 6.114, 10.196], [2.657, 8.77, 9.958], [3.137, 3.019, 6.544], [5.168, 0.045, 8.088], [8.206, 8.943, 8.415], [1.434, 9.705, 9.386], [0.126, 0.5, 6.174], [1.202, 4.577, 5.655], [2.591, 0.856, 7.96], [2.843, 2.335, 12.15], [9.595, 8.329, 7.836], [6.825, 8.054, 6.098], [4.065, 6.516, 14.675], [2.78, 1.459, 6.459], [4.371, 1.867, 10.083], [8.992, 4.563, 5.853], [8.149, 5.917, 11.436], [10.44, 6.802, 5.862], [5.541, 1.474, 12.395], [10.389, 5.257, 6.335], [1.143, 9.144, 12.489], [3.793, 6.082, 8.472], [10.072, 8.95, 12.066], [9.377, 3.588, 9.941], [6.917, 0.85, 11.719], [3.939, 5.173, 5.359], [8.042, 10.459, 7.85], [7.034, 8.044, 7.726], [0.086, 0.824, 7.786], [4.993, 6.322, 7.429], [9.786, 8.22, 6.221], [7.77, 4.099, 6.843], [8.295, 8.884, 10.026], [9.235, 4.966, 9.062], [4.928, 0.383, 9.632], [6.305, 4.276, 6.184], [5.329, 0.082, 6.465], [9.182, 3.167, 11.5], [7.97, 1.132, 6.738], [10.423, 5.112, 7.97], [2.086, 8.329, 11.407], [10.182, 5.724, 13.975], [4.553, 3.594, 21.04], [5.755, 7.056, 24.61], [10.299, 7.088, 20.972], [6.921, 0.21, 20.107], [10.302, 5.492, 18.78], [2.291, 8.461, 19.648], [10.047, 2.599, 18.578], [8.518, 1.805, 22.847], [1.798, 8.802, 24.236], [4.384, 0.053, 23.137], [9.858, 0.08, 21.036], [9.631, 3.555, 23.136], [0.612, 5.22, 20.579], [5.796, 5.3, 22.654], [1.73, 3.262, 20.452], [6.968, 3.189, 20.456], [9.725, 8.777, 18.734], [8.197, 7.051, 24.662], [2.945, 0.052, 24.66], [3.269, 5.303, 22.848], [1.157, 5.698, 16.048], [0.504, 7.055, 24.608], [4.764, 5.121, 18.935], [5.755, 3.552, 24.611], [0.547, 8.801, 22.651], [2.945, 3.552, 24.664], [1.797, 5.302, 24.236], [8.196, 0.052, 24.66], [7.05, 8.802, 24.237], [4.901, 6.97, 20.925], [1.798, 1.8, 24.236], [9.736, 3.61, 20.977], [0.546, 5.303, 22.65], [3.289, 6.774, 17.216], [3.69, 7.025, 19.094], [8.644, 4.59, 17.132], [3.268, 1.804, 22.847], [8.52, 8.802, 22.847], [8.517, 5.304, 22.846], [0.265, 4.174, 17.344], [1.517, 0.381, 19.695], [7.584, 7.767, 20.09], [4.902, 8.812, 18.927], [8.196, 3.554, 24.663], [5.796, 1.794, 22.654], [8.192, 3.47, 18.85], [0.545, 1.794, 22.652], [5.664, 1.633, 20.516], [3.282, 9.786, 17.078], [7.048, 1.801, 24.238], [0.441, 8.963, 20.39], [6.129, 8.93, 20.545], [5.955, 5.12, 20.568], [3.313, 3.66, 19.306], [8.367, 6.887, 18.447], [4.383, 3.554, 23.14], [0.3, 1.831, 20.431], [2.945, 7.052, 24.661], [5.796, 8.8, 22.653], [2.438, 5.623, 19.913], [9.634, 0.054, 23.135], [7.048, 5.302, 24.238], [3.268, 8.803, 22.846], [0.505, 3.554, 24.606], [4.383, 7.054, 23.137], [5.756, 0.054, 24.609], [0.504, 0.053, 24.608], [5.856, 0.842, 16.225], [3.333, 10.274, 18.941], [6.455, 5.762, 14.258], [9.634, 7.053, 23.134], [9.646, 8.992, 17.121], [6.83, 2.49, 17.805], [2.235, 3.738, 17.601], [1.547, 8.68, 13.949], [3.471, 4.866, 15.956], [10.443, 3.711, 15.338], [7.187, 2.82, 15.319], [6.234, 9.137, 16.397], [6.172, 2.323, 16.361], [2.107, 8.306, 15.943], [0.743, 4.949, 14.697], [9.525, 7.505, 16.721], [5.371, 6.809, 13.938], [7.614, 5.298, 19.463], [5.82, 8.215, 14.34], [0.444, 9.601, 16.672], [6.853, 7.332, 17.37], [5.006, 6.608, 12.378], [8.235, 4.678, 14.922], [8.368, 9.751, 16.796], [4.141, 1.755, 19.094], [2.061, 4.498, 14.126], [4.464, 10.47, 21.024], [4.94, 3.253, 16.331]]}, "structure_after_r2SCAN": {"cell_angstrom": [10.5, 10.5, 30.0], "elements": "O O O O Si O O Si O O O Si O O Si O O Si O O O O O O O O O O Si O Si O Si O O Si O Si O O O O Si O Si O O Si O O Si Si Si O O Si O O O O O Si Si O Si Si O Si Si Si O O O O O O O O O O O Hf Hf O Hf Hf O O O O O O O O O O O O O Hf O Hf O Hf O O O Hf O O O O Hf O O O O O Hf O Hf O Hf Hf Hf Hf Hf Hf Hf Hf O O O Hf Hf O O Hf O O O Hf O Hf P O O O Gd O O Gd P Gd P O P O O O O O Gd O O O O O", "tags": "101111010100111100110011010010011000100010010101010101110000000101001001112111112221212111222121222222121211122211112212112111112122122222221112111111111111111111111111", "positions_angstrom": [[1.206, 1.796, 10.083], [8.316, 8.392, 5.515], [4.792, 3.853, 11.856], [1.162, 0.213, 12.21], [1.319, 1.717, 11.717], [8.468, 4.473, 12.249], [6.318, 6.711, 5.336], [4.347, 2.304, 11.649], [1.421, 1.264, 5.59], [6.401, 0.306, 10.265], [6.534, 1.057, 6.015], [5.37, 5.598, 6.028], [3.934, 9.709, 10.22], [4.236, 5.344, 9.831], [8.437, 8.741, 11.633], [0.041, 2.663, 12.153], [9.181, 1.003, 5.656], [1.27, 0.757, 8.887], [7.584, 9.946, 12.355], [8.031, 1.943, 11.608], [0.269, 9.429, 5.791], [5.67, 9.144, 5.823], [7.916, 7.262, 12.186], [3.141, 7.52, 8.991], [2.613, 5.385, 7.631], [6.643, 5.445, 10.773], [7.86, 4.992, 8.192], [8.038, 2.604, 7.373], [5.097, 5.284, 11.188], [3.978, 0.631, 5.791], [2.709, 4.539, 6.247], [9.146, 6.105, 10.204], [2.639, 8.751, 9.935], [3.137, 3.019, 6.544], [5.168, 0.045, 8.088], [8.206, 8.943, 8.415], [1.429, 9.705, 9.372], [0.126, 0.5, 6.174], [1.202, 4.577, 5.655], [2.591, 0.856, 7.96], [2.812, 2.192, 12.17], [9.595, 8.329, 7.836], [6.825, 8.054, 6.098], [3.556, 6.61, 14.394], [2.78, 1.459, 6.459], [4.357, 1.824, 10.082], [8.992, 4.563, 5.853], [8.07, 5.862, 11.395], [10.44, 6.802, 5.862], [5.515, 1.402, 12.404], [10.389, 5.257, 6.335], [1.034, 9.088, 12.381], [3.793, 6.082, 8.472], [9.983, 8.804, 11.987], [9.344, 3.584, 9.94], [6.891, 0.787, 11.727], [3.939, 5.173, 5.359], [8.042, 10.459, 7.85], [7.034, 8.044, 7.726], [0.086, 0.824, 7.786], [4.993, 6.322, 7.429], [9.786, 8.22, 6.221], [7.77, 4.099, 6.843], [8.205, 8.831, 10.021], [9.235, 4.966, 9.062], [4.914, 0.345, 9.63], [6.305, 4.276, 6.184], [5.329, 0.082, 6.465], [9.124, 3.122, 11.484], [7.97, 1.132, 6.738], [10.423, 5.112, 7.97], [2.024, 8.279, 11.349], [10.07, 5.723, 13.799], [4.423, 3.189, 20.699], [5.644, 6.652, 24.256], [10.193, 6.677, 20.652], [6.786, -0.163, 19.792], [10.265, 5.112, 18.458], [2.197, 8.072, 19.321], [9.958, 2.237, 18.228], [8.407, 1.4, 22.494], [1.687, 8.397, 23.883], [4.273, -0.352, 22.784], [9.774, -0.32, 20.692], [9.52, 3.15, 22.783], [0.527, 4.811, 20.239], [5.685, 4.895, 22.3], [1.617, 2.858, 20.062], [6.844, 2.814, 20.148], [9.655, 8.279, 18.428], [8.086, 6.646, 24.309], [2.834, -0.352, 24.307], [3.158, 4.898, 22.495], [1.069, 5.441, 15.837], [0.393, 6.65, 24.255], [4.68, 4.727, 18.631], [5.644, 3.148, 24.258], [0.436, 8.396, 22.298], [2.834, 3.148, 24.311], [1.686, 4.898, 23.883], [8.085, -0.353, 24.307], [6.939, 8.397, 23.884], [4.811, 6.583, 20.611], [1.687, 1.396, 23.883], [9.617, 3.197, 20.617], [0.435, 4.898, 22.297], [3.291, 6.38, 16.966], [3.607, 6.628, 18.831], [8.521, 4.36, 16.955], [3.157, 1.399, 22.494], [8.409, 8.397, 22.494], [8.406, 4.899, 22.493], [0.19, 3.809, 17.006], [1.399, -0.023, 19.329], [7.456, 7.43, 19.666], [4.832, 8.413, 18.609], [8.085, 3.149, 24.31], [5.685, 1.39, 22.301], [8.137, 3.152, 18.62], [0.434, 1.389, 22.299], [5.543, 1.267, 20.176], [3.315, 9.417, 16.81], [6.937, 1.396, 23.885], [0.331, 8.543, 20.056], [6.039, 8.547, 20.223], [5.846, 4.713, 20.247], [3.217, 3.285, 18.932], [8.266, 6.458, 18.07], [4.272, 3.149, 22.787], [0.208, 1.427, 20.054], [2.834, 6.647, 24.308], [5.685, 8.396, 22.3], [2.357, 5.224, 19.616], [9.523, -0.351, 22.782], [6.937, 4.898, 23.885], [3.157, 8.398, 22.494], [0.394, 3.15, 24.253], [4.272, 6.65, 22.784], [5.645, -0.351, 24.256], [0.393, -0.352, 24.255], [5.922, 0.603, 15.884], [3.234, 9.893, 18.674], [5.774, 5.486, 14.359], [9.523, 6.648, 22.782], [9.502, 8.624, 16.841], [6.755, 2.249, 17.533], [2.148, 3.423, 17.236], [1.422, 8.656, 13.842], [3.457, 4.605, 15.558], [10.223, 3.6, 15.022], [7.105, 2.747, 15.086], [5.954, 8.844, 16.317], [6.122, 2.092, 16.076], [1.989, 7.943, 15.718], [0.577, 4.832, 14.444], [9.387, 7.159, 16.35], [4.97, 6.712, 13.829], [7.557, 4.956, 19.273], [5.592, 8.037, 14.207], [0.276, 9.28, 16.421], [6.767, 6.812, 16.947], [4.838, 6.513, 12.263], [7.951, 4.762, 14.826], [8.196, 9.362, 16.649], [4.018, 1.367, 18.774], [1.864, 4.349, 13.826], [4.335, 10.081, 20.673], [4.82, 2.904, 16.078]]}, "run_times": ["melt and quench of 2 cells with the learned potential PET-MAD, 64 runs (168 atoms): 2,026 to 5,715 s each on 4 vCPUs (AMD EPYC, Intel Xeon).", "r²SCAN relaxation in VASP, 127 runs (168 atoms): 1,042 to 12,945 s each on 16 vCPUs (AMD EPYC, Intel Xeon).", "HSE06 single point in VASP, 4 runs (168 atoms): 2,112 to 3,821 s each on 16 vCPUs (AMD EPYC)."]}